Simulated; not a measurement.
{"formula": "KNaSmTaO5", "space_group": "P4/nmm", "property": "point defect", "of": {"defect": "F on O's site", "site": ["O", "8j", 0.0187, 0.0187, 0.6693]}, "method": {"name": "DD-RSH-CAM supercell at one k-point, with the atoms held where r²SCAN left them after a search in PBEsol, and corrected for its size", "program": "VASP 6.6.1, with our DFT code for the band gap and the permittivities, and pydefect 0.10.1 for the correction", "known_error": "Seventeen donors' levels were 0.19 eV from measured ones on average, but the six deeper than 0.1 eV were 0.4 off and the worst 1.7."}, "notes": ["Only the nearest neighbours are listed, so longer bonds may be left out.", "The remaining notes are on the crystal's structure and ground state.", "Sm is calculated as trivalent, with its 4f electrons held in the core, so their moment and levels are left out. Its PAW file is pslibrary's, regenerated with an added f projector that was set by agreement with VASP.", "Sm's empty 4f level may really lie below the conduction band, and narrow the gap.", "The gap in r²SCAN is usually too narrow, unless a real 4f level lies inside it.", "The ground state's values with spin–orbit coupling are our DFT code's without it, plus the changes that VASP finds in r²SCAN, since our DFT code can't add it with our PAW files that hold 4f electrons in the core."], "caution": "Some of these results are doubtful; see the notes after them.", "values": {"host_band_gap_eV": 6.91, "stable_charges": [1, 0, -1], "further_charges_may_be_stable": true, "transition_levels": [{"charges": "+1/0", "above_valence_band_eV": 6.11, "below_conduction_band_eV": 0.8}, {"charges": "0/-1", "above_valence_band_eV": 6.49, "below_conduction_band_eV": 0.42}]}, "structure": {"origin_choice": 2, "cell": {"a": 5.691, "c": 8.226}, "sites": [["K", "2a", 0.75, 0.25, 0], ["Na", "2c", 0.25, 0.25, 0.2411], ["Sm", "2b", 0.75, 0.25, 0.5], ["Ta", "2c", 0.25, 0.25, 0.7407], ["O", "2c", 0.25, 0.25, 0.9649], ["O", "8j", 0.0187, 0.0187, 0.6693]], "relaxed_in": "r²SCAN", "starting_structure": "a calculated one from the Materials Project"}, "ground_state": {"method": "r²SCAN", "program": "our DFT code", "energy_above_hull_meV_per_atom": 0, "magnetic_order_without_4f_moments": "none"}, "notes_on_the_results": {"notes": ["Charges from +1 to −1 were calculated, in a supercell of 72 atoms whose images lie 11.4 Å apart. There, at one mean-value k-point, away from Γ, VASP relaxed 13 defect structures with PBEsol, and then, with r²SCAN, the best at each charge that the defect held. A relaxation stops, often at its first step in the second functional, once it is predicted to gain under 4 meV more in the first or 8 meV in the second, and that gain is counted. One that runs out of steps may have up to 50 meV left. The size correction (after Kumagai and Oba) uses a static permittivity of 12.2 to 12.8 by axis. Of two sites it is on the one that is lowest at a charge of +1, by 1.18 eV in PBEsol. Its other charges were started only there, and on another site its levels may differ.", "VASP then ran DD-RSH-CAM on four of the defect's structures and on the perfect cell, with the atoms held. Those are the states that were stable in r²SCAN or might become so, and the hybrid hasn't tested any other charge. The valence-band top is the perfect cell's highest level, moved by r²SCAN's step from its k-point to the true top, and the gap of 6.9 eV is DD-RSH-CAM's by our DFT code. These values leave out spin–orbit coupling, which hardly changes the ground state's gap. The 4f electrons of Sm are held in the core, so any band edge, level or trapping that they would bring is left out. DD-RSH-CAM's share of exact exchange falls from 100% at short range to 31% at long range, which is the inverse of the crystal's electronic permittivity, and is half way between at 0.4 Å. Where a band edge is made of d levels whose shell isn't full, DD-RSH-CAM's gap can be far too wide: by 1 to 3 eV in the monoxides from MnO to NiO (Liu et al., 2020, J. Phys.: Condens. Matter 32, 015502). In our tests it is 0.7 eV too wide in TiO₂, whose shell is empty, and in LiCoO₂, whose cobalt has no moment, it is 6.5 eV where HSE06 gives 4.2.", "As the Fermi level rises through the gap, the defect's charge goes from +1 to 0, then −1. (+1/0) lies 6.11 eV above the valence-band top and 0.80 eV below the conduction-band bottom. (0/−1) lies 6.49 eV above the valence-band top and 0.42 eV below the conduction-band bottom.", "Counting from the valence-band top, the study from r²SCAN's energies, in HSE06's gap of 5.1 eV, has (+1/0) at 4.38 eV. That puts (+1/0) 0.70 eV below HSE06's conduction-band bottom. That study's energy at a charge of 0 isn't plain r²SCAN's, whose self-interaction tends to spread a carrier. The trapped electron's energy is taken from its orbital, as calculated in the same structure without that carrier.", "At a charge of +1, it has 1 Ta at 2.13 Å, 1 Na at 2.16 Å and 2 Sm at 2.87 Å, where O had 1 Ta at 1.95 Å, 1 Na at 2.29 Å and 2 Sm at 2.45 Å, and lies 0.4 Å off the site. At a charge of 0, with one unpaired electron and 56% of the atoms' spin on one Ta, it has 1 Na at 2.16 Å, 1 Ta at 2.19 Å, 2 Sm at 2.72 Å and 2 K at 2.91 Å, where O had 1 Ta at 1.95 Å, 1 Na at 2.29 Å and 2 Sm at 2.45 Å, and lies 0.4 Å off the site. At a charge of −1, it has 1 Na at 2.14 Å, 1 Ta at 2.25 Å, 2 Sm at 2.66 Å and 2 K at 2.86 Å, where O had 1 Ta at 1.95 Å, 1 Na at 2.29 Å and 2 Sm at 2.45 Å, and lies 0.5 Å off the site.", "With self-interaction taken out, the study in r²SCAN traps an electron 0.70 eV from the conduction-band bottom, at a charge of 0. Methods can differ by half an eV or more on such a carrier, even on one structure.", "No starting structure put a second electron into the first one's distortion, so a state with two may lie lower than any here, which would deepen its level or add one."]}, "run_times": {"this_property": ["Our DFT code, r²SCAN DFPT permittivity and Born charges with their ground state (18 atoms, 36 k-points): 72 s on 16 vCPUs (AMD EPYC).", "Our DFT code, RPA@r²SCAN dielectric matrix at one q-point with its ground state (18 atoms, 2 k-points, 1,112 empty bands, 150 eV screening cutoff): 19 s on 16 vCPUs (Intel Xeon).", "Our DFT code, DD-RSH-CAM single point (18 atoms, 32 k-points): 37 s on 16 vCPUs (Intel Xeon).", "Our DFT code, r²SCAN single point (18 atoms, 36 k-points): 11 s on 4 vCPUs (Intel Xeon).", "Our DFT code, HSE06 single point (18 atoms, 32 k-points): 41 s on 16 vCPUs (Intel Xeon).", "Our DFT code, r²SCAN single point with band energies (18 atoms, 64 k-points, bands at 4 k-points): 17 s on 4 vCPUs (Intel Xeon).", "Our DFT code, r²SCAN DFPT Γ-point phonons, permittivity and Born charges with their ground state (18 atoms, 36 k-points): 3.5 min on 16 vCPUs (AMD EPYC).", "pydefect, finite-size charge corrections, 17 runs: 2 to 4 s each on 4 vCPUs, summing to 41 s.", "Its runs, timed or not, include those on the perfect crystal, and the semilocal search for the defect's structures."]}}